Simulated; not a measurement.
{"formula": "Y6CrSi2S14", "space_group": "P1", "property": "refractive index and optical absorption", "method": {"name": "r²SCAN by independent particles, moved to HSE06's gap, without excitons, local fields, phonons or spin–orbit coupling", "program": "dft", "known_error": "We have no test on magnets, and in our tests on 54 other crystals with direct gaps over 1.2 eV, it missed the refractive index measured below the gap by 3% on average."}, "notes": ["HSE06 can open a false gap in a magnetic chalcogenide, pnictide or intermetallic compound of V, Cr, Fe, Co or Ni that is really a metal, or make a real gap far too wide: in one of our tests three times the measured one.", "The onsets share the error of HSE06's gap. In our tests on 44 magnetic insulators of 3d metals, HSE06 missed the measured gap, mostly an edge of absorption, by 0.7 eV on average, and was usually too wide.", "The remaining notes are on the crystal's structure and ground state.", "r²SCAN can choose the wrong magnetic order, or give one to a crystal that really has none."], "caution": "Some of these results are doubtful; see the notes after them.", "values": {"refractive_index_at_long_wavelengths": 2.5, "electronic_permittivity": 6.24, "refractive_index_at_589_nm": 2.66, "refractive_index_at_589_nm_by_polarisation": {"at 54° from c": 2.6, "at 23° from b": 2.63, "at 33° from a": 2.75}, "birefringence_at_long_wavelengths": 0.045, "birefringence_at_589_nm": 0.142, "abbe_number": null, "onset_of_direct_absorption_at_1_per_μm_eV": 1.77, "onset_above_band_gap_eV": 0.07, "onset_of_direct_absorption_at_10_per_μm_eV": 4.26, "direct_absorption_at_589_nm_per_μm": 1.5, "efficiency_of_an_ideal_solar_cell_0.5_μm_thick_by_direct_absorption_percent": 23.1}, "structure": {"cell": {"a": 5.683, "b": 9.769, "c": 9.865, "alpha": 60.6, "beta": 89.62, "gamma": 89.98}, "sites": [["Y", "1a", 0, 0, 0], ["Y", "1a", 0.0005, 0.8987, 0.5878], ["Y", "1a", 0.0033, 0.482, 0.0967], ["Y", "1a", 0.5025, 0.3586, 0.8635], ["Y", "1a", 0.5047, 0.2547, 0.4543], ["Y", "1a", 0.506, 0.7696, 0.3579], ["Cr", "1a", 0.286, 0.1279, 0.2236], ["Si", "1a", 0.4123, 0.7951, 0.8936], ["Si", "1a", 0.9196, 0.4588, 0.5586], ["S", "1a", 0.0348, 0.2906, 0.9669], ["S", "1a", 0.0514, 0.2166, 0.3781], ["S", "1a", 0.0524, 0.8857, 0.3181], ["S", "1a", 0.2645, 0.0223, 0.7516], ["S", "1a", 0.2638, 0.7126, 0.1195], ["S", "1a", 0.2651, 0.6489, 0.8116], ["S", "1a", 0.2884, 0.4617, 0.5567], ["S", "1a", 0.5184, 0.3713, 0.1373], ["S", "1a", 0.5206, 0.0403, 0.0701], ["S", "1a", 0.5367, 0.9632, 0.4857], ["S", "1a", 0.7699, 0.2315, 0.701], ["S", "1a", 0.7703, 0.6071, 0.6378], ["S", "1a", 0.7733, 0.5415, 0.3327], ["S", "1a", 0.7815, 0.7922, 0.8972]], "relaxed_in": "r²SCAN", "starting_structure": "a calculated one from the Materials Project"}, "ground_state": {"method": "r²SCAN", "program": "dft", "energy_above_hull_meV_per_atom": 0, "magnetic_order": "antiferromagnetic"}, "notes_on_the_results": {"notes": ["Every transition is moved up by 1.12 eV, which makes the least direct gap 1.73 eV, as in HSE06. The band gap in HSE06 is 1.70 eV, and without phonons nothing is absorbed between the two.", "The transition across r²SCAN's least direct gap is forbidden or nearly so: its Kane energy 2|p|²/m is under 0.01 eV. No transition at that point up to 3.0 eV higher has a mean Kane energy of 1 eV.", "Some polarisation reaches 1 per μm at 1.75 eV, and at 2.15 eV all of them do, a spread of 0.39 eV. The first polarisation lies at 41° from c and the last at 44° from a, 75° apart.", "Up to 9 eV, the mean ε₂, smoothed, has peaks of 0.72 at 2.3 eV and 11 at 6.7 eV.", "Light of 589 nm lies above the direct gap, so the index there is the real part of a complex one, which we haven't tested and which can change fast with the wavelength. The mean index rises by 0.0114 from 656 to 486 nm, for an Abbe number of 146.1, which doesn't count, since the crystal absorbs at or near those wavelengths.", "Sunlight (AM1.5G) offers 22.4 mA/cm² above the band gap of 1.70 eV, of which a film 500 nm thick on a mirror, with no reflection at its front, absorbs 17.9. With only the radiative loss of a perfect absorber with that gap, a film's efficiency would be 23.1%. That is as uncertain as the absorption near the edge.", "The shift exceeds the gap that it corrects, so the strength of the absorption near the edge is uncertain. Where that absorption is strong, the index is uncertain too, even at long wavelengths. In a magnet one shift for all transitions is crude, and those within an ion's own shell, which colour many such crystals, are missing.", "The remaining notes are on the crystal's structure and ground state.", "The crystal's relaxation began in space group P3 with 23 atoms in the primitive cell, and didn't keep that symmetry.", "Without a U, the gap in r²SCAN of a compound with moments on an open d shell can be several times too narrow."]}, "run_times": {"this_property": ["HSE06 single point with band energies (46 atoms, 8 k-points, bands at 6 k-points, spin-polarised): 5.1 min on 32 vCPUs (AMD EPYC).", "r²SCAN single point with independent-particle optics, 2 runs (46 atoms, 48 k-points, spin-polarised): 3.4 min (1 k-point for the optics, 134 empty bands) and 3.3 h (251 empty bands) on 16 vCPUs (AMD EPYC).", "Together these used 56 vCPU-hours."]}}